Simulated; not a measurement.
{"formula": "KCdPO4", "space_group": "Cmcm", "property": "relaxed structure and formation energy", "method": {"name": "r²SCAN", "program": "dft", "known_error": "On oxides and halides in our tests, it missed measured formation enthalpies by 0.07 eV per atom and volumes by 1% on average. Its competing phases and elements may have used any of our builds. Put on one zero, their energies agreed within 0.13 meV per atom in nine of ten, but about one magnetic run in fifty ended in another state."}, "notes": ["A learned potential took the relaxation's first steps, and DFT finished it. No distortion of lower symmetry was looked for, except any that an order of spins or orbitals brings, so the crystal may be unstable against one.", "The hull is built from a list of measured and predicted phases of these elements, in the same method. Most of those were relaxed by a learned potential and then loosely by DFT, which in a few left the potential's cell as it was.", "A label such as O1 counts that element's sites, in the structure's order.", "The formation energy is relative to bcc K, hcp Cd, black P (measured enthalpies usually start from red P or else from white P, which lies higher) and O₂ molecules.", "The gap in r²SCAN is typically 20 to 30% too narrow, by our tests."], "structure": {"cell": {"a": 5.553, "b": 9.159, "c": 7.375}, "sites": [["K", "4c", 0, 0.3219, 0.25], ["Cd", "4a", 0, 0, 0], ["P", "4c", 0, 0.6726, 0.25], ["O", "8f", 0, 0.2297, 0.5814], ["O", "8g", 0.2283, 0.5729, 0.25]], "relaxed_in": "r²SCAN", "before_relaxation": {"source": "a calculated one, made by putting other elements into a structure from the Materials Project or the Crystallography Open Database and relaxing it with the learned potential PET-OMat", "space_group": "Cmcm", "cell": {"a": 5.689, "b": 9.235, "c": 7.509}, "sites": [["K", "4c", 0, 0.3221, 0.25], ["Cd", "4a", 0, 0, 0], ["P", "4c", 0, 0.6739, 0.25], ["O", "8f", 0, 0.2288, 0.5821], ["O", "8g", 0.2251, 0.5744, 0.25]]}}, "values": {"formation_energy_eV_per_atom": -2.182, "energy_above_hull_meV_per_atom": 25, "cohesive_energy_eV_per_atom": 4.56, "band_gap_eV": 3.22, "gap_is_direct": false, "least_direct_gap_eV": 3.55, "density_g_per_cm3": 4.36, "volume_Å3_per_atom": 13.4, "magnetic_order": "none", "dimensions_of_bonding": 3, "is_polar": false, "nearest_neighbours_Å": {"P–O": 1.53, "Cd–O": 2.19, "K–O": 2.59}, "neighbours": {"K": "10 O (6 at 2.59 to 2.74 and 4 at 3.08 Å)", "Cd": "6 O (2 at 2.19 and 4 at 2.47 Å, the nearest two 180° apart) [CdO₆ octahedron, uneven bonds, angles 75 to 105°]", "P": "4 O (2 at 1.53 and 2 at 1.56 Å)", "O1": "1 P at 1.53 Å, 1 Cd at 2.19 Å (P–O–Cd 142°) and 3 K (1 at 2.59 and 2 at 3.08 Å)", "O2": "1 P at 1.56 Å, 2 Cd at 2.47 Å and 2 K at 2.62 and 2.74 Å"}, "shortest_distances_of_other_pairs_Å": {"K–P": 3.1, "K–Cd": 3.48, "Cd–Cd": 3.69}, "lowest_mixture_of_other_formulas": [{"formula": "KCd4(PO4)3", "space_group": "Pnma", "share_of_atoms": 0.714, "formation_energy_eV_per_atom": -2.108, "structure_is_by_analogy": true}, {"formula": "K3PO4", "space_group": "Pnma", "share_of_atoms": 0.286, "formation_energy_eV_per_atom": -2.393, "structure_is_from": "the Materials Project"}], "energy_above_that_mixture_meV_per_atom": 8}, "notes_on_the_results": {"notes": ["Through its 6 O, Cd shares edges with 2 Cd, and corners with 6 P. Through its 4 O, P shares corners with 6 Cd. That count leaves out K.", "The crystal lies 25 meV per atom above another structure of this formula, one built by analogy with a form of KMnPO₄, in space group P-1. That structure has a formation energy of −2.207 eV per atom and 15.3 Å³ per atom, and is listed with 28 atoms in its primitive cell. On its own mesh of k-points, that structure's gap is 3.5 eV in r²SCAN.", "No moments survive from a start with parallel spins.", "The band gap is indirect, from the zone-boundary point k = (0.5, 0.5, 0) to Γ. The least direct gap lies at Γ. Here k is in the reciprocal axes of the conventional cell."]}, "run_times": {"relaxation_and_ground_state": ["The learned potential PET-MAD, first guess at the structure, which DFT may not use (14 atoms): 10 s on 4 vCPUs (AMD EPYC).", "r²SCAN single point, 2 runs (14 atoms): 14 s (48 k-points, spin-polarised) and 25 s (192 k-points) on 4 vCPUs (Intel Xeon).", "r²SCAN relaxation (14 atoms, 48 k-points, 5 steps): 17 s on 4 vCPUs (Intel Xeon).", "r²SCAN single point with band energies, 2 runs (14 atoms, 48 k-points): 17 s (bands at 23 k-points) and 27 s (bands at 71 k-points) on 4 vCPUs (Intel Xeon).", "Together these used 7.3 vCPU-minutes."]}}